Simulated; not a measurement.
{"material": "amorphous SiO₂/largely crystalline HfO₂ with an oxide layer of 50% Ga and 50% Yb", "family": "dipole layers between amorphous silica and largely crystalline hafnia", "design": {"dopant": "Ga", "codopant": "Yb", "share": 50}, "added_cations_1e14_per_cm2": {"Ga": 3.63, "Yb": 3.63}, "method": "Learned potentials made this structure. NEP89 quenched the two films, and PET-MAD relaxed them, and then, with every mass set to 25 u, melted the middle of the stack at 5000 K, held it at 3200 K for 4.5 ps, cooled it to 1400 K in 9 ps and then to 100 K, and relaxed it. r²SCAN in VASP at 420 eV (PAW, Γ point, dipole correction) then relaxed it for up to 12 steps, towards 0.12 eV/Å. Atoms tagged 0 stayed where the potentials put them, and those tagged 2 moved as one body. A threshold shift is the vacuum step of a blank, which is the same stack with a layer of HfO₂, less this stack's. The learned potential is poor for open 4f shells, so it melted Lu in place of Yb, and only the DFT relaxation tells the two apart. There Yb is trivalent, with its 4f electrons held in the core, so their levels are left out of the gap. Our DFT code has no PAW file of Eu, Gd or Yb with 4f in the core, so VASP calculated these cells. The undoped ones are our DFT code's.", "check_against_measurements": "This method missed its check: for six elements, differences between mean shifts were 0.32 V off, where 0.25 was allowed and predicting no change gives 0.44. That supports a large change's direction, and not its size. The other quantities are unchecked. No measured shift was compared for Ga. No measured shift was compared for Yb.", "limits": "There is no silicon channel, gate metal or fixed charge, and the layer was put at the interface by hand. The potentials have no explicit long-range electrostatics. PET-MAD's energies favour large dipoles more than r²SCAN's do, so it probably exaggerates differences between layers. The slab's free faces can set its gap. The melt's height is fixed by an assumed volume for each oxide, which the added thickness mostly repeats.", "note": "This is one small glass. Its step scatters from glass to glass by 0.6 to 1.2 V, depending on the layer, so only the mean of many is a prediction. A state's shares are of its weight inside VASP's PAW spheres, and another division would give other shares.", "zero_of_the_shifts": "The blank only adds HfO₂ to HfO₂, which should shift nothing, yet its vacuum step lies 0.26 ± 0.05 V from that of the stack with no layer, for an unknown cause. So the zero of these shifts is unsure by about that much, and those from the blank were mostly more negative than the measured ones.", "threshold_shift_of_all_cells_V": {"mean": 0.029, "standard_error": 0.077, "cells": 128, "mean_from_the_stack_with_no_layer": 0.294}, "r2SCAN": {"vacuum_step_hafnia_less_silica_eV": -0.993, "slab_gap_eV": 4.327, "highest_filled_state_shares": {"O": 0.91, "Si": 0.0, "Hf": 0.08, "Ga": 0.0, "Yb": 0.01}, "lowest_empty_state_shares": {"O": 0.34, "Si": 0.06, "Hf": 0.29, "Ga": 0.15, "Yb": 0.16}, "threshold_shift_V": -0.703, "largest_force_left_eV_per_angstrom": 0.308, "dopants": {"Ga": {"effective_coordination_number": 4.14, "oxygen_bond_angstrom": 1.876, "share_of_its_oxygens_on_Si": 0.44, "share_of_its_oxygens_on_Hf": 0.56}, "Yb": {"effective_coordination_number": 5.0, "oxygen_bond_angstrom": 2.196, "share_of_its_oxygens_on_Si": 0.33, "share_of_its_oxygens_on_Hf": 0.61}}, "Si_O_Si_bridges": 43, "oxygens_on_one_Si": 10, "O_O_bonds": 0}, "structure_from_the_learned_potentials": {"cell_angstrom": [10.5, 10.5, 29.0], "elements": "O O O O O Si Si O O O O O O O Si O O Si O O O Si Si Si Si O O Si O O O Si O Si O O O O O O O Si O O O Si O Si O O Si Si O O Si O Si O O Si Si O O O Si O Si O O Si O Si O O O O Hf Hf O Hf Hf O O O O O O O O Hf O O Hf Hf O Hf O Hf Hf O O O Hf O Hf Hf O Hf O Hf O O O O Hf O Hf Hf O Hf O Hf O Hf O O O O O O O O O O O O O O O Hf Hf Hf O O O Ga Ga O O Yb Ga Yb O O Ga O O Yb Yb O O O O O", "tags": "00010000110000011110000101110100111110010010011010111110110100111001111021121221221111122221212221111121122211212212122211121112221211222121211211111111111111111111", "positions_angstrom": [[8.595, 2.858, 5.295], [7.49, 2.323, 7.605], [4.572, 2.184, 7.889], [3.435, 7.808, 14.155], [8.938, 7.068, 8.546], [7.246, 3.088, 6.196], [4.482, 1.883, 6.3], [7.182, 4.684, 6.478], [7.778, 2.938, 11.634], [5.516, 0.023, 8.782], [0.291, 10.341, 7.959], [3.583, 8.041, 5.843], [9.866, 8.601, 6.253], [5.073, 6.066, 6.407], [10.054, 2.414, 5.897], [9.962, 4.469, 11.687], [1.802, 5.236, 12.158], [4.871, 1.47, 9.255], [3.512, 0.752, 9.869], [5.875, 2.416, 5.616], [7.478, 7.368, 6.444], [3.532, 6.531, 6.447], [8.811, 2.454, 8.527], [4.848, 8.629, 14.184], [6.568, 6.095, 6.981], [8.795, 3.781, 9.406], [0.49, 9.389, 12.965], [4.48, 3.02, 13.734], [2.935, 6.519, 7.967], [3.327, 4.75, 10.059], [10.207, 0.818, 5.559], [3.209, 9.513, 6.43], [3.475, 3.395, 12.497], [9.952, 8.654, 11.886], [2.615, 8.237, 18.349], [7.793, 7.38, 16.773], [8.989, 1.155, 9.454], [2.65, 5.409, 5.633], [6.499, 6.269, 8.602], [5.63, 2.398, 10.326], [4.184, 0.282, 6.055], [2.167, 3.931, 6.174], [0.953, 5.634, 9.67], [8.343, 9.506, 8.072], [10.048, 2.59, 7.507], [7.626, 6.861, 9.615], [3.898, 2.19, 14.981], [9.527, 10.202, 8.969], [7.902, 5.719, 10.743], [0.786, 3.398, 5.471], [3.327, 4.841, 11.688], [0.282, 9.896, 14.532], [9.874, 9.441, 10.405], [4.583, 8.852, 10.424], [0.545, 5.7, 11.241], [2.064, 4.099, 7.808], [4.08, 9.817, 9.252], [8.052, 9.448, 18.961], [1.741, 9.798, 5.835], [8.506, 4.227, 10.914], [8.673, 8.107, 7.277], [3.147, 9.31, 8.033], [0.096, 7.182, 11.536], [5.538, 8.789, 12.703], [6.021, 9.16, 11.222], [3.262, 2.797, 5.769], [2.335, 5.307, 8.879], [7.068, 8.188, 10.404], [6.583, 0.257, 11.421], [6.487, 1.889, 11.612], [8.592, 8.356, 12.657], [0.245, 10.005, 6.369], [4.006, 2.741, 23.639], [4.815, 2.82, 20.024], [0.317, 7.093, 14.831], [1.564, 2.74, 23.699], [8.934, 1.032, 19.261], [2.714, 4.49, 23.274], [9.214, 7.989, 21.685], [7.482, 4.015, 14.778], [0.125, 6.239, 22.175], [9.254, 9.745, 23.635], [5.332, 6.17, 19.948], [2.844, 6.306, 19.946], [0.137, 7.918, 18.064], [4.794, 1.653, 17.532], [10.068, 0.395, 17.596], [9.254, 2.744, 23.637], [6.812, 2.742, 23.692], [2.712, 0.99, 23.273], [6.493, 0.992, 21.874], [8.609, 2.385, 17.653], [7.96, 4.491, 23.266], [3.964, 4.61, 19.57], [1.564, 9.738, 23.698], [0.127, 2.741, 22.169], [9.216, 0.998, 21.681], [1.139, 9.788, 18.109], [4.347, 0.963, 19.41], [6.897, 10.422, 16.489], [2.193, 6.208, 16.465], [0.025, 9.804, 19.962], [2.713, 7.988, 23.275], [2.416, 4.332, 18.326], [0.249, 5.367, 15.854], [5.375, 6.242, 22.165], [6.489, 4.492, 21.875], [7.96, 7.991, 23.267], [5.033, 9.695, 20.022], [6.635, 2.824, 17.855], [3.966, 0.992, 21.687], [4.683, 10.009, 14.937], [6.813, 6.242, 23.69], [4.006, 9.744, 23.644], [9.308, 8.041, 19.568], [3.964, 7.996, 21.688], [1.486, 6.362, 18.515], [7.963, 0.992, 23.264], [1.242, 0.991, 21.883], [0.128, 9.739, 22.168], [7.322, 4.24, 19.13], [9.257, 4.538, 19.486], [1.375, 3.88, 15.158], [5.376, 2.741, 22.166], [10.317, 5.112, 17.785], [6.951, 1.392, 19.25], [10.014, 2.725, 19.982], [1.24, 4.492, 21.888], [1.566, 6.239, 23.705], [4.009, 6.242, 23.641], [0.055, 6.188, 20.078], [6.814, 9.742, 23.693], [8.104, 6.49, 19.367], [2.547, 0.498, 18.834], [9.211, 4.498, 21.682], [3.962, 4.496, 21.685], [9.254, 6.241, 23.646], [8.925, 2.663, 14.392], [1.241, 7.986, 21.886], [6.687, 6.039, 18.02], [5.375, 9.743, 22.169], [4.199, 7.902, 19.528], [6.643, 2.299, 15.733], [6.491, 7.993, 21.876], [5.79, 2.298, 13.044], [7.029, 8.925, 17.463], [5.421, 6.031, 13.616], [9.132, 5.233, 14.821], [4.86, 4.432, 14.551], [0.33, 2.87, 13.661], [5.317, 0.923, 15.861], [8.728, 1.028, 15.903], [1.393, 9.417, 15.732], [7.231, 4.689, 16.602], [2.016, 7.715, 15.263], [7.122, 5.467, 13.455], [5.882, 7.46, 14.745], [3.335, 4.02, 16.382], [8.401, 7.415, 14.566], [9.285, 9.541, 15.061], [0.419, 1.012, 14.507], [5.56, 7.849, 18.015], [4.45, 5.877, 12.113], [4.992, 4.587, 17.77]]}, "structure_after_r2SCAN": {"cell_angstrom": [10.5, 10.5, 29.0], "elements": "O O O O O Si Si O O O O O O O Si O O Si O O O Si Si Si Si O O Si O O O Si O Si O O O O O O O Si O O O Si O Si O O Si Si O O Si O Si O O Si Si O O O Si O Si O O Si O Si O O O O Hf Hf O Hf Hf O O O O O O O O Hf O O Hf Hf O Hf O Hf Hf O O O Hf O Hf Hf O Hf O Hf O O O O Hf O Hf Hf O Hf O Hf O Hf O O O O O O O O O O O O O O O Hf Hf Hf O O O Ga Ga O O Yb Ga Yb O O Ga O O Yb Yb O O O O O", "tags": "00010000110000011110000101110100111110010010011010111110110100111001111021121221221111122221212221111121122211212212122211121112221211222121211211111111111111111111", "positions_angstrom": [[8.595, 2.858, 5.295], [7.49, 2.323, 7.605], [4.572, 2.184, 7.889], [3.886, 7.69, 14.172], [8.938, 7.068, 8.546], [7.246, 3.088, 6.196], [4.482, 1.883, 6.3], [7.182, 4.684, 6.478], [7.95, 2.772, 11.587], [5.546, -0.014, 8.673], [0.291, 10.341, 7.959], [3.583, 8.041, 5.843], [9.866, 8.601, 6.253], [5.073, 6.066, 6.407], [10.054, 2.414, 5.897], [10.019, 4.452, 11.648], [1.844, 5.148, 12.124], [4.958, 1.436, 9.208], [3.627, 0.725, 9.897], [5.875, 2.416, 5.616], [7.478, 7.368, 6.444], [3.532, 6.531, 6.447], [8.811, 2.454, 8.527], [5.291, 8.498, 14.153], [6.568, 6.095, 6.981], [8.776, 3.772, 9.423], [0.838, 9.377, 12.76], [4.642, 2.952, 13.602], [2.935, 6.519, 7.967], [3.334, 4.716, 10.024], [10.207, 0.818, 5.559], [3.209, 9.513, 6.43], [3.513, 3.329, 12.434], [10.143, 8.704, 11.814], [3.031, 8.322, 18.002], [8.21, 7.586, 16.626], [8.994, 1.15, 9.446], [2.65, 5.409, 5.633], [6.499, 6.269, 8.602], [5.807, 2.375, 10.194], [4.184, 0.282, 6.055], [2.167, 3.931, 6.174], [0.965, 5.65, 9.656], [8.343, 9.506, 8.072], [10.048, 2.59, 7.507], [7.66, 6.822, 9.596], [4.186, 2.067, 14.867], [9.527, 10.202, 8.969], [7.964, 5.708, 10.72], [0.786, 3.398, 5.471], [3.401, 4.806, 11.645], [0.794, 10.007, 14.291], [10.004, 9.446, 10.343], [4.685, 8.805, 10.362], [0.573, 5.683, 11.226], [2.064, 4.099, 7.808], [4.136, 9.787, 9.227], [8.508, 9.608, 18.771], [1.741, 9.798, 5.835], [8.512, 4.197, 10.968], [8.673, 8.107, 7.277], [3.147, 9.31, 8.033], [0.153, 7.164, 11.54], [5.714, 8.868, 12.637], [6.133, 9.144, 11.137], [3.262, 2.797, 5.769], [2.335, 5.307, 8.879], [7.178, 8.16, 10.375], [6.736, 0.2, 11.225], [6.63, 1.805, 11.48], [8.796, 8.568, 12.642], [0.245, 10.005, 6.369], [4.462, 2.875, 23.309], [5.286, 2.956, 19.713], [0.695, 7.22, 14.708], [2.02, 2.874, 23.37], [9.391, 1.186, 19.004], [3.17, 4.623, 22.944], [9.67, 8.123, 21.356], [8.017, 4.063, 14.588], [0.581, 6.373, 21.846], [9.71, 9.878, 23.306], [5.758, 6.318, 19.632], [3.283, 6.439, 19.621], [0.57, 8.038, 17.768], [5.24, 1.79, 17.28], [10.557, 0.567, 17.354], [9.71, 2.878, 23.308], [7.268, 2.875, 23.363], [3.168, 1.123, 22.943], [6.949, 1.126, 21.545], [9.046, 2.559, 17.397], [8.416, 4.625, 22.937], [4.388, 4.732, 19.283], [2.02, 9.872, 23.368], [0.583, 2.875, 21.84], [9.672, 1.132, 21.352], [1.589, 9.896, 17.839], [4.795, 1.089, 19.149], [7.423, 10.61, 16.302], [2.506, 6.185, 16.248], [0.51, 9.892, 19.664], [3.169, 8.122, 22.946], [2.799, 4.375, 18.149], [0.585, 5.409, 15.555], [5.831, 6.376, 21.836], [6.945, 4.626, 21.546], [8.416, 8.124, 22.938], [5.481, 9.814, 19.699], [7.053, 2.961, 17.598], [4.422, 1.126, 21.358], [5.228, 9.797, 15.076], [7.269, 6.376, 23.361], [4.462, 9.878, 23.315], [9.746, 8.151, 19.261], [4.42, 8.129, 21.359], [1.886, 6.45, 18.228], [8.419, 1.126, 22.935], [1.698, 1.124, 21.554], [0.584, 9.873, 21.839], [7.719, 4.379, 18.859], [9.658, 4.659, 19.183], [1.782, 3.949, 14.934], [5.832, 2.875, 21.837], [10.702, 5.211, 17.48], [7.42, 1.537, 18.974], [10.461, 2.869, 19.691], [1.696, 4.626, 21.558], [2.022, 6.373, 23.376], [4.465, 6.376, 23.312], [0.481, 6.3, 19.766], [7.27, 9.876, 23.364], [8.546, 6.602, 19.077], [3.024, 0.574, 18.556], [9.667, 4.631, 21.353], [4.418, 4.629, 21.356], [9.71, 6.374, 23.317], [9.592, 2.885, 14.304], [1.697, 8.12, 21.557], [7.084, 6.163, 17.773], [5.831, 9.876, 21.84], [4.597, 8.033, 19.213], [7.09, 2.404, 15.43], [6.947, 8.126, 21.547], [5.811, 2.121, 12.844], [7.417, 9.128, 17.321], [5.741, 5.84, 13.414], [9.384, 5.566, 14.583], [4.937, 4.389, 14.386], [0.934, 2.958, 13.343], [5.77, 0.967, 15.635], [9.246, 1.194, 15.699], [1.883, 9.537, 15.493], [7.597, 4.819, 16.361], [2.41, 7.767, 15.182], [7.192, 4.806, 12.983], [6.406, 7.27, 14.424], [3.666, 3.948, 16.222], [8.93, 7.721, 14.582], [9.815, 9.739, 14.912], [0.991, 1.097, 14.133], [5.956, 7.989, 17.722], [4.542, 5.822, 12.037], [5.367, 4.692, 17.492]]}, "run_times": ["melt and quench of 2 cells with the learned potential PET-MAD, 64 runs (164 atoms): 2,583 to 5,877 s each on 4 vCPUs (AMD EPYC, Intel Xeon).", "r²SCAN relaxation in VASP, 128 runs (164 atoms): 961 to 6,635 s each on 16 vCPUs (AMD EPYC, Intel Xeon).", "HSE06 single point in VASP, 4 runs (164 atoms): 1,147 to 1,885 s each on 16 vCPUs (AMD EPYC, Intel Xeon)."]}